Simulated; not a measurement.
{"formula": "CsTlPaCl6", "space_group": "P-31c", "property": "electric field gradients and quadrupole couplings", "method": {"name": "r²SCAN+rVV10", "program": "dft", "known_error": "In our tests on 74 crystals, none a known magnet or with a U, 83 quadrupole couplings lay typically 10% from the measured ones, but small ones can be far off, and in four salts with nearly degenerate d orbitals Fe's Mössbauer splittings were mostly 1.6 to 3 times too large."}, "notes": ["The gradients are for atoms at rest. Vzz is the tensor's principal value of largest size. A coupling is the size of eQVzz/h, for the isotope's tabulated quadrupole moment Q (Stone, IAEA, INDC(NDS)-0833, 2021).", "Spin–orbit coupling is left out, which can move the gradients at and beside Tl and Pa. In our tests it moved some heavy elements' by next to nothing, and Bi's in Bi₂Se₃ by over half.", "We haven't compared a gradient at Tl with measurement, so the known error doesn't cover it.", "The gradients are those of the magnetic state, whose order, uneven filling of the orbitals or slight distortion can give a site a gradient or an asymmetry that the structure's symmetry forbids. Where it makes a site's atoms differ, the largest is given. An NQR line leaves out the hyperfine field of that order, which would split it.", "The remaining notes are on the crystal's structure and ground state.", "Few compounds of Pa have been made, so a missing competing phase is likelier than usual.", "A partly filled 5f shell has several states in r²SCAN, and a calculation can end in one that is up to 0.1 eV per atom above the lowest, with another gap and another ranking of the magnetic orders.", "r²SCAN puts the filled 5f levels of protactinium too high and the empty ones too low, so the real gap may be much wider than r²SCAN's, as it was by 1.5 to 2 eV in our tests of three dioxides.", "With spin–orbit coupling a gap in r²SCAN+rVV10 is usually too narrow, so it needn't be nearer the real one than the gap without.", "r²SCAN+rVV10 can choose the wrong magnetic order, or give one to a crystal that really has none."], "caution": "The crystal's structure or ground state is in some doubt; see the notes after the results.", "structure": {"cell": {"a": 8.278, "c": 10.547}, "sites": [["Cs", "2c", "1/3", "2/3", 0.25], ["Tl", "2b", 0, 0, 0], ["Pa", "2d", "2/3", "1/3", 0.25], ["Cl", "12i", 0.0774, 0.3935, 0.6091]], "relaxed_in": "r²SCAN+rVV10", "starting_structure": "a calculated one from the Alexandria database"}, "values": {"sites": {"Cs": {"Vzz_1e21_V_per_m2": 3.43, "asymmetry": 0.0, "isotope": "133Cs", "quadrupole_coupling_size_MHz": 0.284, "highest_NQR_line_MHz": 0.061}, "Tl": {"Vzz_1e21_V_per_m2": 10.2, "asymmetry": 0.0}, "Pa": {"Vzz_1e21_V_per_m2": null}, "Cl": {"Vzz_1e21_V_per_m2": 3.73, "asymmetry": 0.55, "Vzz_axis": "at 16° to its shortest bond (to Pa)", "isotope": "35Cl", "quadrupole_coupling_size_MHz": 7.37, "highest_NQR_line_MHz": 3.87}}}, "ground_state": {"method": "r²SCAN+rVV10", "program": "dft", "energy_above_hull_meV_per_atom": 58, "magnetic_order": "ferromagnetic", "kind_of_order_is_decided_in_this_method": false}, "notes_on_the_results": {"notes": ["In 10²¹ V/m², Vzz comes out as +6.96 (asymmetry 0.00) at Pa. That isn't given as a value, since the f shell may be partly filled, and this calculation can't be relied on for which of its orbitals are filled.", "By Löwdin's projections, Cl's p orbital along the axis of Vzz holds 1.73 electrons, and the two across it 1.82 each on average. These counts move charge from anions to cations, so they compare only between sites with like neighbours, and to about 0.03 electron. In our tests an imbalance of under 0.2 electron followed the gradient poorly.", "The remaining notes are on the crystal's structure and ground state.", "The ground state's moments on protactinium are the spins alone, without the orbital moments that spin–orbit coupling brings. The real moments on protactinium, and their order, may be quite different, or they may vanish.", "The magnetic order is undecided, since the lowest states are too close to rank with confidence. The spins lie 7.1 Å or more apart and hardly couple, so they would be paramagnetic at all but the lowest temperatures.", "The gap depends on the order: in r²SCAN+rVV10 and on the same k-points, another state, with opposed spins and no net moment, has a gap that is 0.05 eV wider."]}, "run_times": {"this_property": ["r²SCAN+rVV10 single point with electric field gradients (18 atoms, 81 k-points, spin-polarised): 38 s on 16 vCPUs (Intel Xeon).", "r²SCAN+rVV10 single point (18 atoms, 81 k-points, spin-polarised): 52 s on 16 vCPUs (Intel Xeon).", "Together these used 24 vCPU-minutes."]}}